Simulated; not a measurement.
{"formula": "BaRh3Cu2", "space_group": "P6/mmm", "property": "magnetic moments under pressure", "method": {"name": "r²SCAN, from cells of slightly less and more volume with the shape and atoms relaxed, at 0 K", "program": "dft", "known_error": "In our tests of r²SCAN on three strongly magnetic metals, the net moment's fall with pressure was within 12% of the measured one in two of them, but three times too small in YFe₂, and in 29 crystals whose d ln m/d ln V was 1 or more, another meta-GGA found no magnetic order in half, and typically differed by a factor of two in the rest."}, "notes": ["The remaining notes are on the crystal's structure and ground state.", "r²SCAN can give a metal moments that are too large, or that the real one lacks, and can choose the wrong order."], "caution": "The crystal's structure or ground state is in some doubt; see the notes after the results.", "values": {"log_moment_slope_with_log_volume": 2.76, "hydrostatic_bulk_modulus_GPa": 125}, "structure": {"cell": {"a": 5.422, "c": 4.088}, "sites": [["Ba", "1a", 0, 0, 0], ["Rh", "3g", 0.5, 0, 0.5], ["Cu", "2c", "1/3", "2/3", 0]], "relaxed_in": "r²SCAN", "starting_structure": "a calculated one from the Alexandria database"}, "ground_state": {"method": "r²SCAN", "program": "dft", "energy_above_hull_meV_per_atom": 46, "magnetic_order": "antiferromagnetic"}, "notes_on_the_results": {"notes": ["With 2% less and more volume (steps of 0.02 in ln V), and the shape and atoms relaxed, in the same magnetic order, the pressure changes by +2.63 and −2.37 GPa, which is a bulk modulus of 125 GPa. Each 1% of volume changes a by 0.33% and c by 0.33%.", "The integral of the spin density's size, which is 0.29 μB per atom, changes by −5.37% when squeezed and by +5.66% when stretched, so d ln m/d ln V is 2.76.", "The remaining notes are on the crystal's structure and ground state.", "The ground state leaves out spin–orbit coupling, which is strong on Rh, and can change or remove the moments, and with them the order and any gap."]}, "run_times": {"this_property": ["r²SCAN relaxation in a fixed cell, 5 runs (12 atoms, 486 k-points, spin-polarised, 1 step): 12 to 49 s each on 16 vCPUs, summing to 2.1 min."]}}